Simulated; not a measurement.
{"formula": "C8H3Cl3N2O2", "space_group": "P-1", "property": "relaxed structure and formation energy", "method": {"name": "r²SCAN+rVV10", "program": "dft", "known_error": "On molecular and organic crystals with hydrogen in our tests, none with a Hubbard U, it put 14 formation energies 0.1 eV per atom below their measured enthalpies, and made volumes 5% too small, on average. Its competing phases and elements may have used any of our builds. Put on one zero, their energies agreed within 0.13 meV per atom in nine of ten, but about one magnetic run in fifty ended in another state."}, "notes": ["The hull is built from a list of measured and predicted phases of these elements, in the same method. Most of those were relaxed by a learned potential and then loosely by DFT, which in a few left the potential's cell as it was.", "The cohesive energy is relative to free atoms, and not to free molecules.", "An organic compound can lie far above the hull and still keep, since its bonds change only over high barriers.", "The groups are judged by their atoms' distances, and leave out bonds to metals.", "A label such as C1 counts that element's sites, in the structure's order.", "The formation energy is relative to graphite, H₂ molecules, O₂ molecules, N₂ molecules and Cl₂ molecules.", "Our list of phases has no other structure of this formula, so none was compared.", "The relaxed crystal is itself among the listed phases, one from the Materials Project.", "In a crystal of molecules, the gap in r²SCAN+rVV10 was typically 35 to 45% narrower than by G₀W₀ in our tests."], "structure": {"cell": {"a": 6.202, "b": 8.972, "c": 9.235, "alpha": 109.46, "beta": 95.89, "gamma": 103.59}, "sites": [["C", "2i", 0.0096, 0.2017, 0.2432], ["C", "2i", 0.0695, 0.4952, 0.7209], ["C", "2i", 0.0971, 0.4606, 0.2002], ["C", "2i", 0.1387, 0.3083, 0.1821], ["C", "2i", 0.1633, 0.7587, 0.6799], ["C", "2i", 0.1961, 0.6016, 0.6578], ["C", "2i", 0.3074, 0.2625, 0.1002], ["C", "2i", 0.315, 0.8636, 0.6142], ["H", "2i", 0.3346, 0.0852, 0.7834], ["H", "2i", 0.4005, 0.6307, 0.5272], ["H", "2i", 0.4658, 0.094, 0.6261], ["O", "2i", 0.3469, 0.5498, 0.579], ["O", "2i", 0.3978, 0.7941, 0.5005], ["N", "2i", 0.3654, 0.0266, 0.6768], ["N", "2i", 0.4421, 0.2225, 0.0302], ["Cl", "2i", 0.0871, 0.0253, 0.2258], ["Cl", "2i", 0.1277, 0.3122, 0.6952], ["Cl", "2i", 0.2571, 0.5877, 0.1248]], "relaxed_in": "r²SCAN+rVV10", "before_relaxation": {"source": "a measured one from the Crystallography Open Database", "space_group": "P-1", "cell": {"a": 6.302, "b": 9.044, "c": 9.382, "alpha": 109.2, "beta": 94.94, "gamma": 104.08}, "sites": [["C", "2i", 0.0062, 0.2043, 0.2451], ["C", "2i", 0.0726, 0.4972, 0.7212], ["C", "2i", 0.0929, 0.4597, 0.2008], ["C", "2i", 0.1338, 0.3099, 0.1838], ["C", "2i", 0.1654, 0.7572, 0.6789], ["C", "2i", 0.1978, 0.6029, 0.6584], ["C", "2i", 0.3037, 0.2641, 0.1014], ["C", "2i", 0.3169, 0.8635, 0.6132], ["H", "2i", 0.344, 0.068, 0.765], ["H", "2i", 0.391, 0.617, 0.538], ["H", "2i", 0.463, 0.084, 0.639], ["O", "2i", 0.3496, 0.5507, 0.5806], ["O", "2i", 0.3916, 0.7961, 0.4982], ["N", "2i", 0.3736, 0.0241, 0.6802], ["N", "2i", 0.4345, 0.2251, 0.0326], ["Cl", "2i", 0.0811, 0.0288, 0.2288], ["Cl", "2i", 0.129, 0.3151, 0.697], ["Cl", "2i", 0.2518, 0.5872, 0.125]]}}, "values": {"formation_energy_eV_per_atom": -0.244, "energy_above_hull_meV_per_atom": 217, "cohesive_energy_eV_per_atom": 5.13, "band_gap_eV": 3.14, "gap_is_direct": false, "least_direct_gap_eV": 3.18, "density_g_per_cm3": 1.91, "volume_Å3_per_atom": 12.82, "magnetic_order": "none", "covalent_groups_of_non_metals_per_formula_unit": {"C8H3Cl3N2O2": 1}, "dimensions_of_bonding": 0, "is_polar": false, "nearest_neighbours_Å": {"H–N": 1.01, "H–O": 1.01, "C–N": 1.16, "C–O": 1.26, "C–C": 1.38, "C–Cl": 1.71}, "neighbours": {"C1, C2 and C3": "2 C at 1.38 to 1.41 Å (120 to 122° apart) and 1 Cl at 1.71 to 1.72 Å", "C4": "3 C (1 at 1.40 and 2 at 1.41 Å)", "C5": "3 C (1 at 1.40, 1 at 1.42 and 1 at 1.49 Å)", "C6": "1 O at 1.32 Å and 2 C at 1.41 and 1.42 Å", "C7": "1 N at 1.16 Å and 1 C at 1.41 Å (N–C–C 178°)", "C8": "1 O at 1.26 Å, 1 N at 1.32 Å (O–C–N 121°) and 1 C at 1.49 Å", "H1": "1 N at 1.01 Å, facing 1 N at 2.14 Å (N–H···N 152°)", "H2": "1 O at 1.01 Å, facing 1 O at 1.57 Å (O–H···O 150°)", "H3": "1 N at 1.02 Å, facing 1 O at 1.92 Å (N–H···O 169°)", "O1": "1 H at 1.01 Å and 1 C at 1.32 Å", "O2": "1 C at 1.26 Å", "N1": "2 H at 1.01 and 1.02 Å (119° apart) and 1 C at 1.32 Å", "N2": "1 C at 1.16 Å", "Cl1, Cl2 and Cl3": "1 C at 1.71 to 1.72 Å"}, "lowest_mixture_of_other_formulas": [{"formula": "C", "share_of_atoms": 0.347}, {"formula": "NH4Cl", "space_group": "P-43m", "share_of_atoms": 0.25, "formation_energy_eV_per_atom": -0.706, "structure_is_from": "the Materials Project"}, {"formula": "C2Cl6", "space_group": "Pnma", "share_of_atoms": 0.167, "formation_energy_eV_per_atom": -0.301, "structure_is_from": "the Materials Project"}, {"formula": "CO2", "space_group": "Pa-3", "share_of_atoms": 0.167, "formation_energy_eV_per_atom": -1.384, "structure_is_from": "the Materials Project"}, {"formula": "N2", "space_group": "P4_2/mnm", "share_of_atoms": 0.069, "formation_energy_eV_per_atom": -0.047, "structure_is_from": "the Materials Project"}], "energy_above_that_mixture_meV_per_atom": 217}, "measured": ["Measured at 174 K: a = 6.302 Å, b = 9.044 Å, c = 9.382 Å, α = 109.20°, β = 94.94° and γ = 104.08° (Britton, Acta Crystallographica C, 2008; COD 2016506). The relaxed volume is 4.2% smaller. In the measured cell, the relaxed fractional coordinates put every atom but H within 0.07 Å of its measured place, and every H within 0.22 Å. A measured place of H is often rough, above all where it was found with X-rays, which hardly see H and put it too near the atom that it is bonded to.", "Measured: volume 13.38 Å³/atom (174 K, diffraction)."], "notes_on_the_results": {"notes": ["DFT reaches this structure both by itself and after a learned potential has taken the relaxation's first steps. No distortion of lower symmetry was looked for, except any that an order of spins or orbitals brings, so the crystal may be unstable against one.", "The strongest bonds, judged by their lengths, form separate C₈H₃O₂N₂Cl₃ groups, and the shortest contact between those is H–O at 1.92 Å. Between atoms other than H it is O–O at 2.65 Å.", "No moments survive from a start with parallel spins.", "The band gap is indirect, from the zone-boundary point k = (0, 0, 0.5) to a point near k = (0.1, 0.29, 0.31). At their nearest, the two edges' k-points lie 0.26 Å⁻¹ apart. The least direct gap lies at a point near k = (0.05, 0.2, 0.3). Here k is in the reciprocal axes of the conventional cell."]}, "run_times": {"relaxation_and_ground_state": ["The learned potential PET-MAD, first guess at the structure, which DFT may not use (36 atoms): 24 s on 4 vCPUs (AMD EPYC).", "r²SCAN+rVV10 single point, 2 runs (36 atoms, spin-polarised): 12 s (24 k-points) and 15 s (36 k-points) on 16 vCPUs (AMD EPYC).", "r²SCAN+rVV10 relaxation, 5 runs (36 atoms): from 11 s (16 k-points, 4 steps) to 21 s (96 k-points, 2 steps) on 16 vCPUs (AMD EPYC), summing to 73 s.", "r²SCAN+rVV10 single point with band energies, 2 runs (36 atoms, 36 k-points): 14 s (bands at 45 k-points) and 19 s (bands at 117 k-points) on 16 vCPUs (AMD EPYC).", "Together these used 37 vCPU-minutes."]}}